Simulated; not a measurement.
{"formula": "MgHgO2", "space_group": "R-3m", "property": "point defect", "of": {"defect": "interstitial Hg"}, "method": {"name": "HSE06 supercell at one k-point, with the atoms held where r²SCAN left them after a search in PBEsol, and corrected for its size", "program": "VASP 6.6.1, with our DFT code for the band gap and the permittivities, and pydefect 0.10.1 for the correction", "known_error": "This sort of defect wasn't checked systematically, but donors' levels deeper than 0.1 eV were 0.3 eV from measured ones on average, and anion vacancies' 0.5 eV."}, "notes": ["Charges from +2 to −2 were calculated, in a supercell of 64 atoms whose images lie 9.5 Å apart. There, at one mean-value k-point, away from Γ, VASP relaxed twelve defect structures with PBEsol, and then, with r²SCAN, the best at each charge that the defect held. A relaxation stops, often at its first step in the second functional, once it is predicted to gain under 4 meV more in the first or 8 meV in the second, and that gain is counted. One that runs out of steps may have up to 50 meV left. The size correction (after Kumagai and Oba) uses a static permittivity of 7.3 to 9.9 by axis.", "Each charge's spin was chosen at a k-point that splits degenerate levels, and in PBEsol unless another came close there, so a higher one may be the true one. Only its likeliest places were calculated, so a lower one may have been missed. Only the nearest neighbours are listed, so longer bonds may be left out.", "The remaining notes are on the crystal's structure and ground state.", "The gap in r²SCAN is typically 20 to 30% too narrow, by our tests.", "With spin–orbit coupling a gap in r²SCAN is usually too narrow, so it needn't be nearer the real one than the gap without."], "caution": "Some of these results are doubtful; see the notes after them.", "values": {"host_band_gap_eV": 3.21, "stable_charges": [2, 1, 0, -1], "transition_levels": [{"charges": "+2/+1", "above_valence_band_eV": 2.09, "below_conduction_band_eV": 1.13}, {"charges": "+1/0", "above_valence_band_eV": 2.45, "below_conduction_band_eV": 0.77}, {"charges": "0/-1", "above_valence_band_eV": 2.79, "below_conduction_band_eV": 0.42}]}, "structure": {"cell": {"a": 3.199, "c": 18.042}, "sites": [["Mg", "3a", 0, 0, 0], ["Hg", "3b", 0, 0, 0.5], ["O", "6c", 0, 0, 0.3905]], "relaxed_in": "r²SCAN", "starting_structure": "a calculated one, made by putting other elements into a structure from the Materials Project or the Crystallography Open Database and relaxing it with the learned potential PET-OMat"}, "ground_state": {"method": "r²SCAN", "program": "our DFT code", "energy_above_hull_meV_per_atom": 0, "magnetic_order": "none"}, "notes_on_the_results": {"notes": ["VASP then ran HSE06 on five of the defect's structures and on the perfect cell, with the atoms held. Those are the states that were stable in r²SCAN or might become so, and the hybrid hasn't tested any other charge. The valence-band top is the perfect cell's highest level, moved by r²SCAN's step from its k-point to the true top, and the gap of 3.2 eV is HSE06's by our DFT code. These values leave out spin–orbit coupling, which narrows the ground state's gap by 0.13 eV.", "As the Fermi level rises through the gap, the defect's charge goes from +2 to +1, then 0, then −1. (+2/+1) lies 2.09 eV above the valence-band top and 1.13 eV below the conduction-band bottom. (+1/0) lies 2.45 eV above the valence-band top and 0.77 eV below the conduction-band bottom. (0/−1) lies 2.79 eV above the valence-band top and 0.42 eV below the conduction-band bottom.", "Counting from the valence-band top, the study from r²SCAN's energies, in the same gap, has (+2/+1) at 1.99 eV; (+1/0) at 2.30 eV; (0/−1) at 2.83 eV.", "At a charge of +2, it has 3 O at 2.06 to 2.43 Å, and one Mg atom has moved 0.9 Å away from it. At a charge of +1, with one unpaired electron and 71% of the atoms' spin on two O and one Hg, it has 3 O at 2.21 to 2.65 Å, 1 Mg at 2.57 Å and 2 Hg at 2.66 Å. At a charge of 0, it has 3 O at 2.35 Å and 3 Hg at 2.59 Å. At a charge of −1, with one unpaired electron and 48% of the atoms' spin on two Hg and two O, it has 1 O at 2.08 Å, and one Hg atom has moved 1.3 Å away from it.", "HSE06 often makes so wide a gap too narrow, by a few tenths of an eV or, in the widest, by over 2 eV, so levels may lie further from one edge or both than is given, and one just inside the true gap may be missed."]}, "run_times": {"this_property": ["Our DFT code, r²SCAN single point (4 atoms, 196 k-points): 3 s on 4 vCPUs (AMD EPYC 9R45).", "Our DFT code, HSE06 single point with band energies (4 atoms, 196 k-points, bands at 3 k-points): 15 s on 16 vCPUs (Intel Xeon).", "Our DFT code, r²SCAN single point with band energies (4 atoms, 432 k-points, bands at 4 k-points): 4 s on 4 vCPUs (Intel Xeon 6975P-C).", "Our DFT code, r²SCAN DFPT Γ-point phonons, permittivity and Born charges with their ground state (4 atoms, 338 k-points, further k-points of its own for the field's response): 25 s on 4 vCPUs (Intel Xeon 6975P-C).", "pydefect, finite-size charge corrections, 19 runs: 2 to 3 s each on 4 vCPUs (AMD EPYC), summing to 46 s.", "Its runs, timed or not, include those on the perfect crystal, and the semilocal search for the defect's structures."]}}